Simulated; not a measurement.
{"formula": "Y3Ir2Si3", "space_group": "Cmcm", "property": "Mössbauer parameters", "of": {"nucleus": "193Ir"}, "method": {"name": "r²SCAN", "program": "dft", "known_error": "These runs use's own PAW data, which differ from the ground state's."}, "notes": ["Spin–orbit coupling is left out, which can move the gradients at and beside Ir. In our tests it moved some heavy elements' by next to nothing, and Bi's in Bi₂Se₃ by over half."], "structure": {"cell": {"a": 4.186, "b": 10.673, "c": 13.628}, "sites": [["Y", "4c", 0, 0.1445, 0.25], ["Y", "8f", 0, 0.4225, 0.1151], ["Ir", "8f", 0, 0.2865, 0.5812], ["Si", "4c", 0, 0.8339, 0.25], ["Si", "8f", 0, 0.1132, 0.039]], "relaxed_in": "r²SCAN", "starting_structure": "a calculated one, made by putting other elements into a structure from the Materials Project or the Crystallography Open Database and relaxing it with the learned potential PET-OMat"}, "values": {"sites": {"Ir": {"isomer_shift_mm_per_s": 0.16, "quadrupole_splitting_mm_per_s": 2.33, "Vzz_1e21_V_per_m2": 14.0, "asymmetry": 0.7, "Vzz_axis": "at 89° to its shortest bond (to Si)"}}}, "ground_state": {"method": "r²SCAN", "program": "dft", "energy_above_hull_meV_per_atom": 9, "magnetic_order": "none"}, "notes_on_the_results": {"notes": ["The parameters are for atoms at rest. Velocities are for the γ ray of 73 keV. The splitting has the sign of eQVzz, for the ground level's tabulated quadrupole moment Q of +751 mb (Stone, IAEA, INDC(NDS)-0833, 2021).", "By Löwdin's projections in the DFT code, Ir's d orbitals hold 8.08 electrons, and dxy + dx²−y² − (dxz + dyz)/2 − dz² is +0.05, with z along the axis of Vzz. These counts move charge from anions to cations, so they compare only between sites with like neighbours, and to about 0.03 electron. A positive imbalance makes Vzz more positive, but uneven p orbitals, which aren't counted, often outweigh it.", "The isomer shift is against Ir metal, from the density at the nucleus by a straight line that is fitted to the measured shifts of 7 sites. So few sites make the known error itself unsure, and five of them are complex ions, which we calculated in salts of our own choice."]}, "run_times": {"this_property": ["r²SCAN single point with electric field gradients (16 atoms, 648 k-points): 1.9 min on 4 vCPUs (Intel Xeon).", "r²SCAN single point with electric field gradients on a coarser k-mesh as a check (16 atoms, 324 k-points): 35 s on 4 vCPUs (Intel Xeon).", "r²SCAN single point (16 atoms, 324 k-points): 17 s on 16 vCPUs (AMD EPYC).", "Together these used 15 vCPU-minutes."]}}